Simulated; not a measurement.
{"formula": "LaCuGa2Al", "space_group": "I-4m2", "property": "optical response and colour of a metal", "method": {"name": "r²SCAN", "program": "dft", "known_error": "In our tests on 21 metals, its reflectance near 633 nm missed the measured one by 4 percentage points in the median, but by 19 to 28 in copper, TiN and AuAl₂, and in an earlier test by 38 in VN."}, "notes": ["The spectrum is that of independent particles, without local fields or spin–orbit coupling. The free electrons' damping isn't calculated, but taken as 0.1 eV. The transitions between bands are smeared by 0.1 eV, and their lifetimes, which would smooth peaks and dips, are left out.", "A reflectance is a flat surface's at normal incidence, and the colour is that of its mirror reflection in daylight. They and ε are means over polarisations. The film is free-standing and has that mean ε, and the sunlight is AM1.5G. The sphere is far smaller than the wavelength, and a value for a range is a mean over photon energy.", "r²SCAN puts the filled d bands of Cu too high, so any transitions from them begin too low, in a true metal by some tenths of an eV. r²SCAN misplaces the f levels of La, so the transitions from or to them are unreliable.", "The lowest plasmon is taken as the first energy at which ε₁ rises through zero with an ε₂ under 2, or under 5 if that zero is sharp. The strongest peak of energy loss can lie far higher. Over 8 eV ε₁ often grazes zero, so the plasmon can be many eV wide, and another zero could have counted. Its energy hasn't been tested against measurement."], "structure": {"cell": {"a": 4.213, "c": 10.788}, "sites": [["La", "2a", 0, 0, 0], ["Cu", "2c", 0, 0.5, 0.25], ["Ga", "4e", 0, 0, 0.3822], ["Al", "2d", 0, 0.5, 0.75]], "relaxed_in": "r²SCAN", "starting_structure": "a calculated one from the Alexandria database"}, "values": {"unscreened_plasma_energy_of_free_electrons_eV": 4.26, "least_unscreened_plasma_energy_over_polarisations_eV": 3.51, "polarisation_of_plasmon_and_onset": "across c", "lowest_plasmon_eV": 13.92, "interband_onset_eV": null, "reflectance_percent": {"450 nm": 52, "550 nm": 56, "633 nm": 52, "650 nm": 53}, "permittivity_at_633_nm": {"ε1": 3.3, "ε2": 21}, "interband_ε2": {"0.5 eV": 37, "0.75 eV": 27, "1 eV": 31, "1.25 eV": 30, "1.5 eV": 26, "2 eV": 21, "3 eV": 17, "5 eV": 10}, "colour_CIELAB": {"L*": 79, "a*": -2, "b*": 2, "C*": 3}, "sunlight_absorbed_by_an_opaque_piece_percent": 43, "daylight_through_a_10_nm_film_percent": 20, "width_of_hyperbolic_range_eV": 0.0, "absorption_of_a_small_sphere_in_water_um2_per_um3": {"400 to 700 nm": 13, "700 to 1350 nm": 5.0}, "mean_interband_ε2_from_800_to_2500_nm": 29}, "ground_state": {"method": "r²SCAN", "program": "dft", "energy_above_hull_meV_per_atom": 20, "magnetic_order": "none"}, "notes_on_the_results": {"notes": ["The free electrons' plasma energy is 4.26 eV (4.6 across c and 3.5 along c). The plasmon is given for light polarised across c, where the crystal conducts best. That polarisation's ε₁ first rises through zero at 0.78 eV, but with an ε₂ of 31 that is too damped to count as a plasmon. The lowest zero that is sharp, or has little loss, is the plasmon at 13.92 eV.", "Up to 8 eV, the mean ε₂ of the transitions between bands has a local peak of 43 at 0.4 eV. For light polarised across c, the ε₂ of the transitions between bands is already over 1 at 0.3 eV, the lowest energy that is looked at, so no onset is given. A clear window, in which it stays under 1 just above the plasmon, is looked for only where the plasmon lies under 5 eV.", "At 633 nm, by axis, ε is 5.1 + 21i across c and −0.12 + 23i along c. Depending on the polarisation, it reflects 51% across c and 56% along c, a contrast of 5 points.", "The absorption of a small sphere of it in water has no strong, clear peak between 0.5 and 5 eV, but rises to 53 μm² per μm³ by 5 eV. The sphere's plasmon needs ε₁ near −3.5 and a small ε₂.", "From 1.43 eV to 2.30 eV, ε₁ is negative for one polarisation and positive for another, and that is the widest of several such stretches. But to count as hyperbolic it has to be larger in size than ε₂ in both, and no such range is 0.05 eV wide. Within that stretch it comes nearest at 2.23 eV, where ε is 2.0 + 24i across c and −1.8 + 21i along c."]}, "run_times": {"this_property": ["r²SCAN single point with independent-particle optics (5 atoms, 600 k-points, 71 bands, k·p interpolation between the k-points): 40 s on 4 vCPUs (AMD EPYC)."]}}